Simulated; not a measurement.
{"material": "amorphous P₂Zr₂O₉ on Si", "family": "amorphous insulators on silicon, germanium and other cubic channels", "design": {"channel": "Si", "host": "P", "guest": "Zr", "share": 0.5, "nitrogen": 0}, "what": "one periodic stack of amorphous P₂Zr₂O₉ and Si(001), with two interfaces", "formula": "Zr18O97P18Si88", "method": "A stack is periodic, with two abrupt interfaces on Si(001), and has no native oxide, interlayer, hydrogen or fixed charge. The insulator has just enough extra anions to take the electrons of the faces' cut bonds. The insulator was melted and quenched between the faces by the learned potential PET-MAD, with every mass set to 25 u, under restraints that keep the channel whole, its back bonds free of anions, the anions apart and the film unpolarised. Then r²SCAN relaxed it for up to about eight steps at one k-point, with the channel's inner planes held, and lined up the two sides by the potentials at their atoms. The insulator's edges are medians over 6 cells of the glass alone, which PET-MAD quenched and r²SCAN relaxed. They are from PBE0 with 1/ε∞ of exact exchange, in one snapshot of PET-MAD's zero-point and 300 K vibrations. The channel's edges are HSE06's at r²SCAN's lattice, with the valence edge raised as spin–orbit coupling raises r²SCAN's. The code is our DFT code, but for the channel's lattice and spin–orbit shift and the glass's ε∞, which are VASP's.", "check_against_measurements": {"summary": "This method failed its check, against internal photoemission from one group on 12 channels and photoemission from seven groups on silicon. Between channels, a change in the insulator's conduction edge over the channel's valence edge was 0.68 eV off (root mean square), where 0.5 was allowed and predicting no change gives 0.70. A change of insulator was 0.69 eV off for electrons, against 0.64, and 0.87 for holes, against 0.92. Without silica, both were about twice as far off as predicting no change. Against internal photoemission, the conduction edges of insulators other than silica lay 0.5 eV too low on silicon, on average, and 0.5 eV too high on germanium. Barriers for holes were 0.7 eV too high on average, and Al₂O₃'s and HfO₂'s on silicon 0.9 to 2.3 eV too high. Nine of the alloy channels weren't compared, SiGe among them. The channel's gap, which the barrier for electrons subtracts, is unchecked, as are the density, the permittivity and the bonds.", "properties": {}}, "caveats": ["The potential feels no long-range field, and it sets where the ions near the interface end up, and so the interface's dipole. Melting eight pairs again in r²SCAN moved their mean barriers by up to 0.7 eV, and the standard errors leave that out.", "A stack has a gap if r²SCAN gives it over 0.3 eV at its one k-point. The others are averaged in, and the mean is unsound if they are the majority.", "By our own rule, a cell is partly crystallised if its cations' strongest Bragg peak is over half a perfect crystal's. Glassy ones have 0.15 to 0.4 of it, and some lie between.", "The hybrid's gaps of these glasses can miss those of real films by about 2 eV either way. Silica's is 9.9 eV against a measured 8.9 (Afanas'ev and Stesmans, 2000)."], "against_photoemission": "This very pair wasn't compared. In the check's ZrO₂ on Si, the insulator's conduction edge over the channel's valence edge is 0.57 eV below the median of 3 series of measurements (whose values span 1.0 eV), and the barrier for holes is 0.30 eV above the median of 3 series of measurements (whose values span 0.6 eV). This design may miss by another amount.", "this_stack": {"electron_barrier_ev": 2.459, "hole_barrier_ev": 4.04, "r2scan_gap_at_one_k_point_ev": 1.184}, "mean_of_all_stacks": {"electron_barrier_ev": 2.319, "hole_barrier_ev": 4.177, "percent_with_a_gap": 80.0}, "partly_crystallised": false, "strongest_bragg_peak_of_the_cations": 0.272, "mean_atom_of_the_channel_faces": {"bonds_to_insulator_anions": 2.062, "bonds_to_insulator_cations": 0.0, "bonds_along_the_face": 0.0, "share_with_under_four_bonds": 0.0}, "largest_force_left_ev_angstrom": 0.463, "quench_ps": 13.8, "structure_from_learned_potential": {"lattice_angstrom": [[10.88, 0.0, 0.0], [0.0, 10.88, 0.0], [0.0, 0.0, 31.069]], "sites_fractional": [["Si", 0.9681, 0.9931, 0.4534], ["Si", 0.274, 0.2418, 0.4306], ["Si", 0.9897, 0.493, 0.4413], ["Si", 0.2645, 0.7706, 0.4187], ["Si", 0.4694, 0.9759, 0.4287], ["Si", 0.7872, 0.2799, 0.4368], ["Si", 0.4706, 0.4593, 0.4406], ["Si", 0.7711, 0.7743, 0.4403], ["Si", 0.1248, 0.3705, 0.3976], ["Si", 0.381, 0.1208, 0.3837], ["Si", 0.1111, 0.8954, 0.3929], ["Si", 0.3813, 0.6106, 0.392], ["Si", 0.6295, 0.377, 0.3971], ["Si", 0.8829, 0.125, 0.3952], ["Si", 0.6303, 0.8734, 0.395], ["Si", 0.8809, 0.6329, 0.3968], ["Si", 0.0016, 0.25, 0.3508], ["Si", 0.2443, 0.9987, 0.3467], ["Si", 0.0015, 0.7545, 0.3504], ["Si", 0.247, 0.4943, 0.3504], ["Si", 0.5105, 0.2563, 0.3488], ["Si", 0.7518, 0.004, 0.3514], ["Si", 0.5036, 0.7469, 0.3507], ["Si", 0.7519, 0.505, 0.3525], ["Si", 0.125, 0.125, 0.3064], ["Si", 0.375, 0.375, 0.3064], ["Si", 0.125, 0.625, 0.3064], ["Si", 0.375, 0.875, 0.3064], ["Si", 0.625, 0.125, 0.3064], ["Si", 0.875, 0.375, 0.3064], ["Si", 0.625, 0.625, 0.3064], ["Si", 0.875, 0.875, 0.3064], ["Si", 0.0, 0.0, 0.2626], ["Si", 0.25, 0.25, 0.2626], ["Si", 0.0, 0.5, 0.2626], ["Si", 0.25, 0.75, 0.2626], ["Si", 0.5, 0.0, 0.2626], ["Si", 0.75, 0.25, 0.2626], ["Si", 0.5, 0.5, 0.2626], ["Si", 0.75, 0.75, 0.2626], ["Si", 0.125, 0.375, 0.2189], ["Si", 0.375, 0.125, 0.2189], ["Si", 0.125, 0.875, 0.2189], ["Si", 0.375, 0.625, 0.2189], ["Si", 0.625, 0.375, 0.2189], ["Si", 0.875, 0.125, 0.2189], ["Si", 0.625, 0.875, 0.2189], ["Si", 0.875, 0.625, 0.2189], ["Si", 0.0, 0.25, 0.1751], ["Si", 0.25, 0.0, 0.1751], ["Si", 0.0, 0.75, 0.1751], ["Si", 0.25, 0.5, 0.1751], ["Si", 0.5, 0.25, 0.1751], ["Si", 0.75, 0.0, 0.1751], ["Si", 0.5, 0.75, 0.1751], ["Si", 0.75, 0.5, 0.1751], ["Si", 0.125, 0.125, 0.1313], ["Si", 0.375, 0.375, 0.1313], ["Si", 0.125, 0.625, 0.1313], ["Si", 0.375, 0.875, 0.1313], ["Si", 0.625, 0.125, 0.1313], ["Si", 0.875, 0.375, 0.1313], ["Si", 0.625, 0.625, 0.1313], ["Si", 0.875, 0.875, 0.1313], ["Si", 0.0029, 0.9986, 0.0884], ["Si", 0.2475, 0.2516, 0.085], ["Si", 0.0011, 0.502, 0.0856], ["Si", 0.2469, 0.748, 0.0895], ["Si", 0.496, 0.0055, 0.0858], ["Si", 0.7454, 0.2537, 0.0851], ["Si", 0.5093, 0.4948, 0.0856], ["Si", 0.7471, 0.747, 0.0866], ["Si", 0.1282, 0.3818, 0.0391], ["Si", 0.3654, 0.1239, 0.0384], ["Si", 0.1175, 0.8632, 0.0451], ["Si", 0.3779, 0.6275, 0.0489], ["Si", 0.6271, 0.3733, 0.0332], ["Si", 0.8784, 0.1249, 0.0464], ["Si", 0.6226, 0.877, 0.0441], ["Si", 0.8715, 0.6228, 0.0412], ["Si", 0.985, 0.2594, 0.0003], ["Si", 0.2533, 0.9643, 0.0005], ["Si", 0.9693, 0.7734, 0.9977], ["Si", 0.2813, 0.4978, 0.9994], ["Si", 0.4655, 0.268, 0.9914], ["Si", 0.7685, 0.9862, 0.0038], ["Si", 0.4716, 0.7728, 0.0036], ["Si", 0.7914, 0.4761, 0.9901], ["O", 0.0451, 0.0568, 0.8888], ["O", 0.7429, 0.2152, 0.4825], ["O", 0.9478, 0.7968, 0.7542], ["O", 0.6843, 0.8375, 0.5486], ["O", 0.3267, 0.9603, 0.8176], ["O", 0.3676, 0.4505, 0.5915], ["O", 0.0535, 0.9229, 0.4944], ["O", 0.884, 0.3579, 0.9829], ["O", 0.6715, 0.3348, 0.9111], ["O", 0.2732, 0.5816, 0.9564], ["P", 0.4697, 0.7189, 0.6342], ["O", 0.7942, 0.5898, 0.6635], ["O", 0.1669, 0.8484, 0.7092], ["O", 0.1294, 0.2274, 0.5729], ["P", 0.1909, 0.4963, 0.8673], ["O", 0.3691, 0.3482, 0.4449], ["Zr", 0.9949, 0.3405, 0.589], ["O", 0.9981, 0.0554, 0.6875], ["Zr", 0.4045, 0.6364, 0.9154], ["O", 0.7497, 0.225, 0.8114], ["O", 0.873, 0.8873, 0.9874], ["O", 0.6987, 0.0647, 0.9667], ["P", 0.7373, 0.3581, 0.8015], ["O", 0.0468, 0.5608, 0.4899], ["O", 0.709, 0.4435, 0.8417], ["P", 0.6351, 0.7275, 0.5253], ["O", 0.5206, 0.6825, 0.7306], ["P", 0.6057, 0.411, 0.878], ["O", 0.8615, 0.0363, 0.7635], ["O", 0.884, 0.3909, 0.452], ["O", 0.0131, 0.6552, 0.6511], ["O", 0.8471, 0.7417, 0.606], ["P", 0.9037, 0.12, 0.6581], ["O", 0.4302, 0.8898, 0.7395], ["O", 0.0695, 0.5082, 0.8921], ["O", 0.5744, 0.8104, 0.6308], ["O", 0.5018, 0.4882, 0.4894], ["O", 0.1093, 0.0229, 0.7976], ["O", 0.645, 0.8637, 0.7625], ["O", 0.0017, 0.257, 0.8167], ["O", 0.4073, 0.6978, 0.5905], ["Zr", 0.2655, 0.2412, 0.7082], ["Zr", 0.9131, 0.1108, 0.8354], ["O", 0.7895, 0.1543, 0.6839], ["O", 0.0855, 0.556, 0.7374], ["Zr", 0.7088, 0.0217, 0.7234], ["O", 0.5014, 0.7348, 0.5097], ["O", 0.2708, 0.1814, 0.8235], ["P", 0.8882, 0.6246, 0.6285], ["P", 0.7543, 0.855, 0.8728], ["O", 0.9592, 0.2435, 0.6416], ["O", 0.3649, 0.8717, 0.986], ["O", 0.481, 0.2162, 0.9417], ["O", 0.5072, 0.0397, 0.6803], ["Zr", 0.9229, 0.624, 0.9058], ["O", 0.6179, 0.3823, 0.6977], ["O", 0.4593, 0.0383, 0.4788], ["O", 0.3823, 0.9798, 0.6193], ["O", 0.161, 0.4686, 0.8196], ["O", 0.1414, 0.9631, 0.5721], ["O", 0.2771, 0.083, 0.7495], ["Zr", 0.6497, 0.5697, 0.7015], ["Zr", 0.7395, 0.9039, 0.611], ["P", 0.1447, 0.8995, 0.5303], ["P", 0.5624, 0.308, 0.7347], ["P", 0.161, 0.6418, 0.5014], ["O", 0.551, 0.5322, 0.892], ["O", 0.2747, 0.9316, 0.5078], ["P", 0.3371, 0.0639, 0.5023], ["O", 0.9483, 0.1172, 0.4857], ["O", 0.4406, 0.1946, 0.6227], ["O", 0.4705, 0.7653, 0.8039], ["O", 0.372, 0.8645, 0.4335], ["O", 0.8108, 0.1409, 0.8851], ["P", 0.2566, 0.4489, 0.6217], ["O", 0.1565, 0.9879, 0.9581], ["O", 0.86, 0.8896, 0.4525], ["O", 0.2496, 0.3187, 0.6442], ["O", 0.2503, 0.1414, 0.4726], ["O", 0.2352, 0.0952, 0.6686], ["P", 0.1128, 0.096, 0.9285], ["Zr", 0.6484, 0.1356, 0.9115], ["Zr", 0.0378, 0.4019, 0.7791], ["O", 0.2707, 0.3911, 0.8848], ["O", 0.6121, 0.3827, 0.7755], ["O", 0.3568, 0.1243, 0.5443], ["Zr", 0.3293, 0.9356, 0.6888], ["O", 0.4065, 0.8083, 0.8943], ["O", 0.672, 0.7721, 0.8441], ["O", 0.5175, 0.6943, 0.9628], ["O", 0.3721, 0.3843, 0.9847], ["O", 0.8779, 0.0373, 0.6195], ["O", 0.258, 0.5413, 0.6589], ["Zr", 0.2588, 0.1421, 0.6041], ["O", 0.7978, 0.5417, 0.9428], ["O", 0.2667, 0.5683, 0.5169], ["O", 0.7192, 0.7055, 0.4836], ["O", 0.9036, 0.5129, 0.599], ["O", 0.0148, 0.7104, 0.9533], ["O", 0.5238, 0.5982, 0.6514], ["O", 0.8441, 0.914, 0.8398], ["O", 0.6557, 0.9459, 0.8893], ["Zr", 0.1454, 0.6594, 0.6942], ["O", 0.887, 0.2721, 0.5412], ["Zr", 0.4859, 0.8988, 0.852], ["O", 0.5082, 0.3343, 0.8551], ["P", 0.8384, 0.1587, 0.5165], ["O", 0.6114, 0.0458, 0.6067], ["O", 0.422, 0.321, 0.7331], ["Zr", 0.8166, 0.7325, 0.794], ["O", 0.636, 0.6072, 0.5521], ["O", 0.2326, 0.1609, 0.9179], ["O", 0.7495, 0.9112, 0.6776], ["O", 0.1393, 0.4655, 0.5954], ["O", 0.2674, 0.6135, 0.8682], ["P", 0.2488, 0.0616, 0.799], ["P", 0.4947, 0.0666, 0.6315], ["O", 0.4895, 0.0865, 0.8701], ["Zr", 0.4502, 0.5676, 0.5455], ["O", 0.1212, 0.3012, 0.734], ["P", 0.5176, 0.7955, 0.7594], ["O", 0.3625, 0.7652, 0.6642], ["O", 0.0333, 0.1843, 0.9564], ["O", 0.601, 0.1773, 0.7402], ["O", 0.1851, 0.7118, 0.4598], ["O", 0.1381, 0.7512, 0.5354], ["O", 0.7428, 0.6205, 0.7531], ["O", 0.8993, 0.6423, 0.8404], ["Zr", 0.0201, 0.9536, 0.7423], ["O", 0.786, 0.0555, 0.5403], ["Zr", 0.3663, 0.2272, 0.8806], ["O", 0.8438, 0.4131, 0.7767], ["O", 0.8198, 0.7885, 0.9081]]}, "structure_after_r2scan": {"lattice_angstrom": [[10.88, 0.0, 0.0], [0.0, 10.88, 0.0], [0.0, 0.0, 31.069]], "sites_fractional": [["Si", 0.9694, 0.9896, 0.4498], ["Si", 0.2706, 0.2453, 0.4326], ["Si", 0.9857, 0.4912, 0.4419], ["Si", 0.2646, 0.7689, 0.4198], ["Si", 0.4613, 0.9769, 0.4326], ["Si", 0.7858, 0.2793, 0.439], ["Si", 0.4675, 0.4598, 0.444], ["Si", 0.7683, 0.7765, 0.4396], ["Si", 0.1227, 0.3715, 0.3982], ["Si", 0.377, 0.1216, 0.3861], ["Si", 0.1109, 0.8908, 0.393], ["Si", 0.3821, 0.6104, 0.3937], ["Si", 0.6259, 0.3761, 0.4], ["Si", 0.8803, 0.1266, 0.3961], ["Si", 0.6243, 0.8769, 0.3965], ["Si", 0.8787, 0.6328, 0.3972], ["Si", 0.0005, 0.2496, 0.3509], ["Si", 0.2435, 0.9982, 0.3474], ["Si", 0.0003, 0.7525, 0.3501], ["Si", 0.2476, 0.4951, 0.351], ["Si", 0.5086, 0.2548, 0.3499], ["Si", 0.75, 0.0038, 0.3517], ["Si", 0.5023, 0.7472, 0.3512], ["Si", 0.7498, 0.5027, 0.3532], ["Si", 0.125, 0.125, 0.3064], ["Si", 0.375, 0.375, 0.3064], ["Si", 0.125, 0.625, 0.3064], ["Si", 0.375, 0.875, 0.3064], ["Si", 0.625, 0.125, 0.3064], ["Si", 0.875, 0.375, 0.3064], ["Si", 0.625, 0.625, 0.3064], ["Si", 0.875, 0.875, 0.3064], ["Si", 0.0, 0.0, 0.2626], ["Si", 0.25, 0.25, 0.2626], ["Si", 0.0, 0.5, 0.2626], ["Si", 0.25, 0.75, 0.2626], ["Si", 0.5, 0.0, 0.2626], ["Si", 0.75, 0.25, 0.2626], ["Si", 0.5, 0.5, 0.2626], ["Si", 0.75, 0.75, 0.2626], ["Si", 0.125, 0.375, 0.2189], ["Si", 0.375, 0.125, 0.2189], ["Si", 0.125, 0.875, 0.2189], ["Si", 0.375, 0.625, 0.2189], ["Si", 0.625, 0.375, 0.2189], ["Si", 0.875, 0.125, 0.2189], ["Si", 0.625, 0.875, 0.2189], ["Si", 0.875, 0.625, 0.2189], ["Si", 0.0, 0.25, 0.1751], ["Si", 0.25, 0.0, 0.1751], ["Si", 0.0, 0.75, 0.1751], ["Si", 0.25, 0.5, 0.1751], ["Si", 0.5, 0.25, 0.1751], ["Si", 0.75, 0.0, 0.1751], ["Si", 0.5, 0.75, 0.1751], ["Si", 0.75, 0.5, 0.1751], ["Si", 0.125, 0.125, 0.1313], ["Si", 0.375, 0.375, 0.1313], ["Si", 0.125, 0.625, 0.1313], ["Si", 0.375, 0.875, 0.1313], ["Si", 0.625, 0.125, 0.1313], ["Si", 0.875, 0.375, 0.1313], ["Si", 0.625, 0.625, 0.1313], ["Si", 0.875, 0.875, 0.1313], ["Si", 0.0017, 0.9988, 0.0883], ["Si", 0.249, 0.2505, 0.0863], ["Si", 0.0018, 0.5009, 0.0863], ["Si", 0.2441, 0.7513, 0.0899], ["Si", 0.4984, 0.0033, 0.0867], ["Si", 0.7443, 0.2544, 0.086], ["Si", 0.5095, 0.4951, 0.0866], ["Si", 0.7491, 0.7454, 0.0874], ["Si", 0.1288, 0.3788, 0.041], ["Si", 0.3707, 0.1255, 0.0406], ["Si", 0.1182, 0.8675, 0.0436], ["Si", 0.3755, 0.6272, 0.0517], ["Si", 0.6303, 0.3768, 0.0341], ["Si", 0.8711, 0.1219, 0.0474], ["Si", 0.6227, 0.872, 0.0453], ["Si", 0.8743, 0.6229, 0.0418], ["Si", 0.982, 0.2573, 0.005], ["Si", 0.2632, 0.9687, 0.0023], ["Si", 0.9701, 0.7721, 0.9982], ["Si", 0.2807, 0.4966, 0.0033], ["Si", 0.4691, 0.2717, 0.9952], ["Si", 0.7655, 0.9793, 0.0044], ["Si", 0.4715, 0.7668, 0.0063], ["Si", 0.7955, 0.4774, 0.9914], ["O", 0.0619, 0.0716, 0.8915], ["O", 0.748, 0.2099, 0.4854], ["O", 0.9741, 0.8134, 0.7438], ["O", 0.6776, 0.8516, 0.5422], ["O", 0.3036, 0.9641, 0.8209], ["O", 0.3558, 0.4921, 0.6018], ["O", 0.0555, 0.9138, 0.4894], ["O", 0.8873, 0.3584, 0.9856], ["O", 0.6855, 0.3238, 0.9188], ["O", 0.2697, 0.584, 0.9611], ["P", 0.4821, 0.751, 0.6285], ["O", 0.7754, 0.6045, 0.6523], ["O", 0.173, 0.8758, 0.7054], ["O", 0.1423, 0.2638, 0.5787], ["P", 0.2013, 0.5093, 0.8718], ["O", 0.366, 0.3483, 0.45], ["Zr", 0.9955, 0.3682, 0.5864], ["O", 0.0085, 0.1007, 0.6853], ["Zr", 0.4049, 0.621, 0.9191], ["O", 0.7517, 0.2203, 0.8164], ["O", 0.871, 0.883, 0.9873], ["O", 0.6883, 0.0448, 0.9654], ["P", 0.7365, 0.3538, 0.8064], ["O", 0.0434, 0.555, 0.491], ["O", 0.7185, 0.435, 0.8488], ["P", 0.6302, 0.7348, 0.5227], ["O", 0.5281, 0.7003, 0.7322], ["P", 0.6195, 0.4006, 0.8857], ["O", 0.8632, 0.0449, 0.7551], ["O", 0.8814, 0.3901, 0.4556], ["O", 0.9911, 0.6726, 0.6535], ["O", 0.8517, 0.7686, 0.6005], ["P", 0.9067, 0.1564, 0.6559], ["O", 0.4338, 0.9116, 0.7405], ["O", 0.0799, 0.501, 0.8969], ["O", 0.5911, 0.8346, 0.6231], ["O", 0.4972, 0.4908, 0.4934], ["O", 0.0955, 0.0484, 0.8001], ["O", 0.6556, 0.8849, 0.755], ["O", 0.9947, 0.2818, 0.8282], ["O", 0.41, 0.7289, 0.5871], ["Zr", 0.2566, 0.2695, 0.7166], ["Zr", 0.9241, 0.1218, 0.8422], ["O", 0.7919, 0.1823, 0.6825], ["O", 0.0413, 0.5844, 0.7488], ["Zr", 0.7092, 0.0359, 0.7151], ["O", 0.4962, 0.7375, 0.5072], ["O", 0.2673, 0.1869, 0.8325], ["P", 0.8796, 0.6475, 0.6226], ["P", 0.7707, 0.851, 0.86], ["O", 0.9533, 0.2856, 0.6409], ["O", 0.3711, 0.8713, 0.9886], ["O", 0.4835, 0.2178, 0.9455], ["O", 0.5244, 0.0563, 0.6777], ["Zr", 0.93, 0.6224, 0.9052], ["O", 0.6083, 0.4063, 0.7051], ["O", 0.4505, 0.0436, 0.4827], ["O", 0.3853, 0.0183, 0.6192], ["O", 0.1819, 0.4711, 0.8249], ["O", 0.103, 0.9556, 0.5713], ["O", 0.269, 0.1042, 0.7556], ["Zr", 0.6461, 0.5893, 0.6971], ["Zr", 0.7515, 0.9355, 0.6], ["P", 0.1311, 0.899, 0.5298], ["P", 0.5595, 0.3208, 0.74], ["P", 0.1567, 0.6393, 0.5016], ["O", 0.5612, 0.5195, 0.8996], ["O", 0.2673, 0.9416, 0.5144], ["P", 0.3277, 0.0723, 0.5058], ["O", 0.9549, 0.1113, 0.4864], ["O", 0.4602, 0.2279, 0.6249], ["O", 0.4963, 0.7947, 0.8046], ["O", 0.3631, 0.8665, 0.4394], ["O", 0.8163, 0.1292, 0.8913], ["P", 0.2469, 0.4892, 0.633], ["O", 0.1848, 0.0017, 0.9563], ["O", 0.8544, 0.8916, 0.454], ["O", 0.2571, 0.3569, 0.6551], ["O", 0.2413, 0.146, 0.4748], ["O", 0.25, 0.1291, 0.6728], ["P", 0.1208, 0.1115, 0.9329], ["Zr", 0.6478, 0.125, 0.9118], ["Zr", 0.0281, 0.4315, 0.7916], ["O", 0.3054, 0.4245, 0.8904], ["O", 0.6075, 0.3812, 0.784], ["O", 0.3471, 0.1415, 0.5464], ["Zr", 0.3353, 0.9577, 0.6882], ["O", 0.42, 0.7951, 0.8976], ["O", 0.7246, 0.7516, 0.8291], ["O", 0.5146, 0.6821, 0.9664], ["O", 0.3772, 0.389, 0.9873], ["O", 0.886, 0.0746, 0.6173], ["O", 0.2367, 0.5824, 0.6702], ["Zr", 0.2779, 0.1904, 0.6095], ["O", 0.8079, 0.5417, 0.9434], ["O", 0.2607, 0.5671, 0.5198], ["O", 0.7161, 0.7034, 0.4825], ["O", 0.905, 0.5414, 0.5916], ["O", 0.0133, 0.7105, 0.9528], ["O", 0.5252, 0.6282, 0.6482], ["O", 0.8679, 0.926, 0.8349], ["O", 0.6585, 0.9333, 0.8732], ["Zr", 0.0984, 0.6939, 0.7034], ["O", 0.8972, 0.2657, 0.5429], ["Zr", 0.4616, 0.9066, 0.855], ["O", 0.5259, 0.3173, 0.8631], ["P", 0.8494, 0.155, 0.5169], ["O", 0.6159, 0.0728, 0.6022], ["O", 0.4188, 0.3318, 0.7414], ["Zr", 0.8653, 0.7088, 0.7856], ["O", 0.6309, 0.6226, 0.5535], ["O", 0.2218, 0.2068, 0.9263], ["O", 0.761, 0.9364, 0.6684], ["O", 0.1281, 0.4925, 0.6074], ["O", 0.2565, 0.6377, 0.8739], ["P", 0.2372, 0.0766, 0.8038], ["P", 0.5057, 0.0937, 0.63], ["O", 0.4736, 0.0813, 0.8792], ["Zr", 0.4444, 0.5805, 0.5472], ["O", 0.1176, 0.3324, 0.7457], ["P", 0.5304, 0.8201, 0.7576], ["O", 0.3879, 0.8047, 0.661], ["O", 0.0252, 0.1687, 0.9636], ["O", 0.6035, 0.1914, 0.7404], ["O", 0.1835, 0.7029, 0.4593], ["O", 0.132, 0.749, 0.5345], ["O", 0.7644, 0.6309, 0.7432], ["O", 0.9389, 0.6091, 0.8335], ["Zr", 0.0234, 0.9898, 0.7383], ["O", 0.7985, 0.051, 0.5422], ["Zr", 0.3677, 0.2381, 0.8881], ["O", 0.8352, 0.4141, 0.7801], ["O", 0.8297, 0.7866, 0.8984]]}, "definitions": "The barrier for holes is the channel's valence edge less the insulator's, and that for electrons is the insulator's conduction edge less the channel's. By our own rule, the glass's valence edge passes over one filled level for every 20 anions, which in oxides usually puts it 0.2 to 0.7 eV under the highest, and with nitrogen can put it further. Its conduction edge passes over up to as many empty levels that are spread over fewer than ten atoms.", "run_times": ["r²SCAN and HSE06 on the channel's crystal in our DFT code (8 atoms): 26 s on 16 vCPUs (Intel Xeon).", "melt, quench and vibrations of the glass with PET-MAD, 6 runs (104 atoms): 822 to 900 s each on 4 vCPUs (Intel Xeon).", "r²SCAN relaxation of the glass in our DFT code, 6 runs (104 atoms): 122 to 902 s each on 16 vCPUs (AMD EPYC, Intel Xeon).", "levels of the glass in our DFT code, once with HSE06 and twice with dielectric-dependent PBE0, 6 runs (104 atoms): 188 to 591 s each on 16 vCPUs (AMD EPYC, Intel Xeon).", "melt and quench of the insulator on the channel with PET-MAD, 10 runs (221 atoms): 608 to 1,240 s each on 16 vCPUs (AMD EPYC, Intel Xeon).", "r²SCAN relaxation of the stack in our DFT code, 10 runs (221 atoms): 130 to 341 s each on 16 vCPUs (AMD EPYC, Intel Xeon)."]}